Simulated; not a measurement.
{"formula": "TaNi12Si3", "space_group": "P4/mmm", "property": "electric field gradients and quadrupole couplings", "method": {"name": "r²SCAN", "program": "our DFT code", "known_error": "In our tests on 74 crystals, 83 quadrupole couplings of various elements lay typically 10% from the measured ones, and within 25% four times in five, though small ones can be far off."}, "notes": ["The gradients are for atoms at rest. Vzz is the tensor's principal value of largest size. A coupling is the size of eQVzz/h, for the isotope's tabulated quadrupole moment Q (Stone, IAEA, INDC(NDS)-0833, 2021). A site's number counts its element's sites in the structure's order.", "Spin–orbit coupling is left out, which can move the gradients at and beside Ta. In our tests it moved some heavy elements' by next to nothing, and Bi's in Bi₂Se₃ by over half."], "caution": "Some of these results are doubtful; see the notes after them.", "values": {"sites": {"Ta": {"Vzz_1e21_V_per_m2": 5.38, "asymmetry": 0.0, "isotope": "181Ta", "quadrupole_coupling_size_MHz": 412, "highest_NQR_line_MHz": 88.4}, "Ni1": {"Vzz_1e21_V_per_m2": -4.0, "asymmetry": 0.0, "Vzz_axis": "along c", "isotope": "61Ni", "quadrupole_coupling_size_MHz": 15.7, "highest_NQR_line_MHz": 7.84}, "Ni2": {"Vzz_1e21_V_per_m2": -5.45, "asymmetry": 0.0, "Vzz_axis": "along c", "isotope": "61Ni", "quadrupole_coupling_size_MHz": 21.3, "highest_NQR_line_MHz": 10.7}, "Ni3": {"Vzz_1e21_V_per_m2": -4.81, "asymmetry": 0.0, "Vzz_axis": "along c", "isotope": "61Ni", "quadrupole_coupling_size_MHz": 18.9, "highest_NQR_line_MHz": 9.43}, "Ni4": {"Vzz_1e21_V_per_m2": -4.24, "asymmetry": 0.03, "Vzz_axis": "at right angles to c", "isotope": "61Ni", "quadrupole_coupling_size_MHz": 16.6, "highest_NQR_line_MHz": 8.3}, "Ni5": {"Vzz_1e21_V_per_m2": -4.97, "asymmetry": 0.15, "Vzz_axis": "at right angles to c", "isotope": "61Ni", "quadrupole_coupling_size_MHz": 19.5, "highest_NQR_line_MHz": 9.77}, "Si1": {"Vzz_1e21_V_per_m2": 0.04}, "Si2": {"Vzz_1e21_V_per_m2": 0.17, "asymmetry": 0.0}}}, "structure": {"cell": {"a": 3.522, "c": 13.948}, "sites": [["Ta", "1a", 0, 0, 0], ["Ni", "1c", 0.5, 0.5, 0], ["Ni", "1d", 0.5, 0.5, 0.5], ["Ni", "2h", 0.5, 0.5, 0.2549], ["Ni", "4i", 0, 0.5, 0.1326], ["Ni", "4i", 0, 0.5, 0.3775], ["Si", "1b", 0, 0, 0.5], ["Si", "2g", 0, 0, 0.2583]], "relaxed_in": "r²SCAN", "starting_structure": "a guess, made by putting other elements into a known structure and scaling its cell"}, "ground_state": {"method": "r²SCAN", "program": "our DFT code", "energy_above_hull_meV_per_atom": 10, "magnetic_order": "none"}, "notes_on_the_results": {"notes": ["By Löwdin's projections, Ni2's d orbitals hold 8.88 electrons, and dxy + dx²−y² − (dxz + dyz)/2 − dz² is −0.06, with z along the axis of Vzz; Ni3's d orbitals hold 8.88 electrons, and dxy + dx²−y² − (dxz + dyz)/2 − dz² is −0.06, with z along the axis of Vzz; Ni5's d orbitals hold 8.88 electrons, and dxy + dx²−y² − (dxz + dyz)/2 − dz² is −0.05, with z along the axis of Vzz. These counts move charge from anions to cations, so they compare only between sites with like neighbours, and to about 0.03 electron. A positive imbalance makes Vzz more positive, but uneven p orbitals, which aren't counted, often outweigh it.", "The gradient at Ni1, Ni2, Ni3, Ni4 and Ni5 is less sure than the known error says. In our repeats of gradients over 0.3 × 10²¹ V/m² that passed our other checks, our DFT code's and VASP's sizes differed by over a quarter at 17 of 48 sites of Ni and 12 of 44 of Ir, against 4% of all others.", "At Ta, Si1 and Si2, a coarser mesh of k-points may change the gradient by up to a quarter, or by 0.04 × 10²¹ V/m² where it is small.", "At Si1 the asymmetry comes out as 0.00. Only Vzz is given as a value, and it shows only that the gradient is near zero, since in a metal so small a one may be mostly the k-mesh's noise."]}, "run_times": {"this_property": ["Our DFT code, r²SCAN single point with electric field gradients (16 atoms, 1,014 k-points): 35 s on 16 vCPUs (Intel Xeon).", "Our DFT code, r²SCAN single point with electric field gradients (16 atoms, 512 k-points): 78 s on 4 vCPUs (Intel Xeon).", "Our DFT code, r²SCAN single point (16 atoms, 1,200 k-points): 17 s on 16 vCPUs (AMD EPYC).", "Together these used 19 vCPU-minutes."]}}